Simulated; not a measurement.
{"formula": "Tl2Cu2Zr3S8", "space_group": "C2/m", "property": "electric field gradients and quadrupole couplings", "method": {"name": "r²SCAN", "program": "dft", "known_error": "In our tests on 74 crystals, 83 quadrupole couplings of various elements lay typically 10% from the measured ones, and within 25% four times in five, though small ones can be far off."}, "notes": ["The gradients are for atoms at rest. Vzz is the tensor's principal value of largest size. A coupling is the size of eQVzz/h, for the isotope's tabulated quadrupole moment Q (Stone, IAEA, INDC(NDS)-0833, 2021). A site's number counts its element's sites in the structure's order.", "Spin–orbit coupling is left out, which can move the gradients at and beside Tl. In our tests it moved some heavy elements' by next to nothing, and Bi's in Bi₂Se₃ by over half.", "We haven't compared a gradient at Tl with measurement, so the known error doesn't cover it.", "The remaining notes are on the crystal's structure and ground state.", "r²SCAN puts Cu's and Ag's filled d levels too high, so such a compound's gap is typically 0.6 to 1.1 eV too narrow, and can close."], "caution": "Some of these results are doubtful; see the notes after them.", "values": {"sites": {"Tl": {"Vzz_1e21_V_per_m2": -4.85, "asymmetry": 0.28}, "Cu": {"Vzz_1e21_V_per_m2": 0.36, "asymmetry": 0.7, "Vzz_axis": "at 13° to its shortest bond (to S)", "isotope": "63Cu", "quadrupole_coupling_size_MHz": 1.91, "highest_NQR_line_MHz": 1.03}, "Zr1": {"Vzz_1e21_V_per_m2": 3.12, "asymmetry": 0.16, "isotope": "91Zr", "quadrupole_coupling_size_MHz": 13.3, "highest_NQR_line_MHz": 3.96}, "Zr2": {"Vzz_1e21_V_per_m2": 1.3, "asymmetry": 0.15, "isotope": "91Zr", "quadrupole_coupling_size_MHz": 5.53, "highest_NQR_line_MHz": 1.65}, "S1": {"Vzz_1e21_V_per_m2": -2.32, "asymmetry": 0.86, "isotope": "33S", "quadrupole_coupling_size_MHz": 3.89, "highest_NQR_line_MHz": 2.18}, "S2": {"Vzz_1e21_V_per_m2": -0.4, "asymmetry": 0.71, "isotope": "33S", "quadrupole_coupling_size_MHz": 0.668, "highest_NQR_line_MHz": 0.361}, "S3": {"Vzz_1e21_V_per_m2": 3.37, "asymmetry": 0.13, "isotope": "33S", "quadrupole_coupling_size_MHz": 5.66, "highest_NQR_line_MHz": 2.84}, "S4": {"Vzz_1e21_V_per_m2": 4.4, "asymmetry": 0.07, "isotope": "33S", "quadrupole_coupling_size_MHz": 7.39, "highest_NQR_line_MHz": 3.7}}}, "structure": {"cell": {"a": 14.325, "b": 3.718, "c": 14.003, "beta": 114.42}, "sites": [["Tl", "4i", 0.1722, 0, 0.8005], ["Cu", "4i", 0.4557, 0, 0.8052], ["Zr", "2a", 0, 0, 0], ["Zr", "4i", 0.1566, 0, 0.3804], ["S", "4i", 0.1415, 0, 0.1905], ["S", "4i", 0.205, 0, 0.5793], ["S", "4i", 0.3981, 0, 0.0436], ["S", "4i", 0.4763, 0, 0.6521]], "relaxed_in": "r²SCAN", "starting_structure": "a calculated one from the Materials Project"}, "ground_state": {"method": "r²SCAN", "program": "dft", "energy_above_hull_meV_per_atom": 0, "magnetic_order": "none"}, "notes_on_the_results": {"notes": ["By Löwdin's projections, Cu's d orbitals hold 9.71 electrons, and dxy + dx²−y² − (dxz + dyz)/2 − dz² is +0.05, with z along the axis of Vzz. These counts move charge from anions to cations, so they compare only between sites with like neighbours, and to about 0.03 electron. A positive imbalance makes Vzz more positive, but uneven p orbitals, which aren't counted, often outweigh it.", "Where the asymmetry is near 1, Vzz's sign and axis say little."]}, "run_times": {"this_property": ["r²SCAN single point with electric field gradients (15 atoms, 144 k-points): 6 s on 16 vCPUs (AMD EPYC).", "r²SCAN single point (15 atoms, 144 k-points): 8 s on 16 vCPUs (AMD EPYC).", "Together these used 3.7 vCPU-minutes."]}}